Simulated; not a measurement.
{"material": "amorphous Y₀.₆Hf₀.₄O₁.₄₆N₀.₁₆ on monolayer WS₂", "family": "amorphous insulators on monolayer channels", "design": {"channel": "WS2", "host": "Y", "guest": "Hf", "share": 0.4, "nitrogen": 0.1}, "what": "one cell of amorphous Y₀.₆Hf₀.₄O₁.₄₆N₀.₁₆", "formula": "Hf15Y22N6O54", "method": "Quenched from the melt with the learned potential PET-MAD, which also gave the vibrations, and relaxed with its cell in r²SCAN (our DFT code). The gap with vibrations is from one snapshot, so its difference from the gap at rest is noisy. A gap is at Γ. It passes over one filled level for every 20 anions, and up to as many empty ones that are spread over fewer than ten atoms. The optical permittivity is from r²SCAN in VASP.", "check_against_measurements": {"summary": "This method failed its check, against 20 barriers for holes by photoemission on MoS₂ and WS₂ of one or more layers. A change of insulator was 1.31 eV off (root mean square), where 0.5 was allowed and predicting no change gives 1.28. The values were 1.0 eV off, and the worst, one each of TiO₂ and ZnO, 2.5 eV. Three changes of channel on silica were 0.95 eV off, against 0.57. Six conduction edges by internal photoemission were from 0.4 eV too low to 1.4 eV too high. These figures are from before hydrogen was tethered to the anions in the melt. The channel's gap, which the barrier for electrons subtracts, is unchecked, as are the density, the permittivity and the bonds.", "properties": {}}, "caveats": ["By our own rule, a cell is partly crystallised if its cations' strongest Bragg peak is over half a perfect crystal's. Glassy ones have 0.15 to 0.4 of it, and some lie between.", "The hybrid's gaps of these glasses can miss those of real films by about 2 eV either way. Silica's is 9.9 eV against a measured 8.9 (Afanas'ev and Stesmans, 2000)."], "quench_ps": 13.8, "partly_crystallised": true, "density_g_cm3": 6.684, "optical_permittivity_zz": 4.101, "gap_ev": {"r2scan": 3.687, "hse06": 4.518, "dielectric_dependent_pbe0": 5.199, "dielectric_dependent_pbe0_with_vibrations": 5.121}, "cations": {"Hf": {"anions_around": 5.8, "median_bond_angstrom": 2.093}, "Y": {"anions_around": 6.227, "median_bond_angstrom": 2.291}}, "largest_force_left_ev_angstrom": 0.054, "structure_from_learned_potential": {"lattice_angstrom": [[11.153, 0.0, 0.0], [0.0, 11.153, 0.0], [0.0, 0.0, 11.153]], "sites_fractional": [["O", 0.8792, 0.0289, 0.6641], ["Y", 0.9594, 0.4942, 0.6396], ["N", 0.302, 0.1192, 0.0088], ["O", 0.3087, 0.6443, 0.3953], ["Y", 0.6159, 0.8061, 0.2719], ["Y", 0.9618, 0.8004, 0.1405], ["N", 0.4065, 0.3999, 0.7047], ["Y", 0.7765, 0.9801, 0.5036], ["O", 0.433, 0.8654, 0.3439], ["O", 0.4868, 0.6428, 0.8395], ["Hf", 0.6918, 0.2442, 0.9275], ["O", 0.0742, 0.8153, 0.9565], ["O", 0.288, 0.3735, 0.0355], ["O", 0.075, 0.8795, 0.6908], ["O", 0.5358, 0.1541, 0.8024], ["Hf", 0.1466, 0.7526, 0.798], ["Hf", 0.7325, 0.0772, 0.1915], ["Y", 0.4647, 0.0208, 0.0794], ["O", 0.7748, 0.3482, 0.0427], ["Y", 0.6307, 0.5088, 0.8092], ["O", 0.0813, 0.053, 0.8805], ["O", 0.7106, 0.326, 0.7488], ["Y", 0.7667, 0.3258, 0.3924], ["Hf", 0.3679, 0.578, 0.7303], ["N", 0.7148, 0.6028, 0.9543], ["O", 0.7628, 0.5896, 0.6875], ["O", 0.2141, 0.8855, 0.4412], ["O", 0.8813, 0.2058, 0.2688], ["O", 0.2705, 0.8824, 0.8591], ["Y", 0.9442, 0.3659, 0.139], ["Y", 0.4771, 0.5401, 0.4122], ["O", 0.1327, 0.4242, 0.2155], ["Hf", 0.4832, 0.2844, 0.3311], ["N", 0.0307, 0.4146, 0.9531], ["N", 0.8569, 0.1639, 0.872], ["O", 0.391, 0.1609, 0.2359], ["O", 0.1911, 0.1359, 0.5529], ["O", 0.8592, 0.478, 0.4797], ["O", 0.5579, 0.3772, 0.9472], ["Y", 0.3879, 0.7244, 0.997], ["Y", 0.206, 0.0348, 0.7163], ["Hf", 0.1875, 0.9643, 0.0039], ["Hf", 0.1742, 0.5227, 0.3695], ["O", 0.6514, 0.6482, 0.4072], ["O", 0.6411, 0.2199, 0.2811], ["O", 0.6156, 0.8707, 0.5852], ["Y", 0.302, 0.0641, 0.4141], ["O", 0.2652, 0.6409, 0.136], ["Y", 0.9021, 0.9544, 0.848], ["Y", 0.5549, 0.2655, 0.6241], ["O", 0.7117, 0.8841, 0.8214], ["O", 0.6881, 0.9833, 0.3348], ["O", 0.5063, 0.8795, 0.9359], ["O", 0.0096, 0.6392, 0.76], ["O", 0.7343, 0.1829, 0.5427], ["O", 0.0093, 0.6084, 0.0934], ["O", 0.3254, 0.3991, 0.4036], ["Y", 0.9093, 0.6056, 0.9282], ["Hf", 0.672, 0.7881, 0.9774], ["O", 0.6533, 0.9197, 0.1165], ["O", 0.4298, 0.1962, 0.4894], ["O", 0.6264, 0.1355, 0.0516], ["Hf", 0.0463, 0.2453, 0.884], ["O", 0.8069, 0.4759, 0.2493], ["O", 0.803, 0.7372, 0.2357], ["Y", 0.2507, 0.3152, 0.5833], ["O", 0.5512, 0.6947, 0.1135], ["Hf", 0.0109, 0.0737, 0.2581], ["Y", 0.2579, 0.7933, 0.2643], ["O", 0.8526, 0.8014, 0.9807], ["O", 0.5873, 0.3807, 0.4665], ["O", 0.8888, 0.0018, 0.1412], ["O", 0.2485, 0.605, 0.8839], ["O", 0.3783, 0.967, 0.6372], ["Y", 0.3821, 0.8061, 0.531], ["O", 0.9847, 0.3069, 0.7039], ["Hf", 0.8433, 0.2023, 0.6945], ["O", 0.2574, 0.7005, 0.6554], ["Y", 0.6447, 0.4927, 0.1089], ["O", 0.0651, 0.2002, 0.0831], ["O", 0.8379, 0.7667, 0.5039], ["O", 0.2079, 0.2395, 0.7852], ["O", 0.4953, 0.6401, 0.5963], ["Y", 0.3816, 0.282, 0.8841], ["Hf", 0.8594, 0.6198, 0.3573], ["Y", 0.0385, 0.8278, 0.4985], ["Hf", 0.1674, 0.5162, 0.0455], ["O", 0.1245, 0.4602, 0.5308], ["Hf", 0.6821, 0.7028, 0.577], ["O", 0.1667, 0.1542, 0.2963], ["O", 0.3279, 0.882, 0.1023], ["O", 0.5084, 0.441, 0.2436], ["O", 0.1133, 0.9303, 0.1798], ["Hf", 0.2387, 0.2315, 0.1403], ["O", 0.957, 0.9795, 0.4011], ["Y", 0.5386, 0.958, 0.7623], ["N", 0.0417, 0.6628, 0.3609]]}, "structure_after_r2scan": {"lattice_angstrom": [[11.243, 0.165, 0.168], [0.165, 10.948, -0.063], [0.168, -0.063, 11.271]], "sites_fractional": [["O", 0.8808, 0.0222, 0.6559], ["Y", 0.957, 0.5001, 0.6325], ["N", 0.3021, 0.1195, 0.0092], ["O", 0.3072, 0.6455, 0.3935], ["Y", 0.6134, 0.8073, 0.273], ["Y", 0.9596, 0.8042, 0.137], ["N", 0.4074, 0.3975, 0.705], ["Y", 0.773, 0.9824, 0.4989], ["O", 0.4271, 0.8733, 0.3448], ["O", 0.4901, 0.6434, 0.8388], ["Hf", 0.6922, 0.2413, 0.9278], ["O", 0.0718, 0.8177, 0.9555], ["O", 0.2912, 0.3746, 0.0382], ["O", 0.077, 0.88, 0.6964], ["O", 0.5332, 0.151, 0.8], ["Hf", 0.1476, 0.7493, 0.8007], ["Hf", 0.7291, 0.0772, 0.1886], ["Y", 0.4628, 0.021, 0.0836], ["O", 0.7762, 0.3386, 0.0448], ["Y", 0.6361, 0.5083, 0.8118], ["O", 0.0835, 0.055, 0.8812], ["O", 0.7076, 0.3198, 0.7481], ["Y", 0.7631, 0.3318, 0.3903], ["Hf", 0.3735, 0.5782, 0.7322], ["N", 0.72, 0.5996, 0.955], ["O", 0.7622, 0.5887, 0.6847], ["O", 0.2096, 0.8876, 0.4468], ["O", 0.8821, 0.2133, 0.2717], ["O", 0.2725, 0.8766, 0.8617], ["Y", 0.9426, 0.367, 0.1393], ["Y", 0.4779, 0.5425, 0.4133], ["O", 0.1352, 0.4194, 0.2155], ["Hf", 0.4811, 0.2842, 0.3327], ["N", 0.0351, 0.4124, 0.9561], ["N", 0.8593, 0.1606, 0.8648], ["O", 0.3897, 0.1644, 0.2353], ["O", 0.1927, 0.1373, 0.5553], ["O", 0.8596, 0.4808, 0.4752], ["O", 0.5597, 0.3787, 0.9491], ["Y", 0.3905, 0.7224, 0.9997], ["Y", 0.208, 0.0338, 0.7158], ["Hf", 0.1883, 0.9661, 0.0038], ["Hf", 0.1766, 0.5222, 0.3683], ["O", 0.6482, 0.6511, 0.406], ["O", 0.6418, 0.2232, 0.2784], ["O", 0.6215, 0.8737, 0.5872], ["Y", 0.3027, 0.0643, 0.4106], ["O", 0.2603, 0.6425, 0.1363], ["Y", 0.9055, 0.9497, 0.8414], ["Y", 0.555, 0.2605, 0.6229], ["O", 0.7126, 0.8819, 0.8224], ["O", 0.6864, 0.9849, 0.3331], ["O", 0.507, 0.8788, 0.9407], ["O", 0.0116, 0.6384, 0.761], ["O", 0.7377, 0.1855, 0.541], ["O", 0.0057, 0.606, 0.0962], ["O", 0.3271, 0.398, 0.4039], ["Y", 0.9129, 0.6019, 0.929], ["Hf", 0.6742, 0.7883, 0.9774], ["O", 0.6513, 0.9194, 0.1184], ["O", 0.4302, 0.1931, 0.489], ["O", 0.6242, 0.1336, 0.0489], ["Hf", 0.0444, 0.2462, 0.8759], ["O", 0.8051, 0.4789, 0.248], ["O", 0.8043, 0.7436, 0.239], ["Y", 0.2523, 0.3168, 0.5857], ["O", 0.5515, 0.6939, 0.1151], ["Hf", 0.0098, 0.0777, 0.2556], ["Y", 0.2528, 0.7962, 0.2657], ["O", 0.8519, 0.801, 0.9804], ["O", 0.5819, 0.3801, 0.4678], ["O", 0.8887, 0.0064, 0.1399], ["O", 0.2512, 0.6022, 0.8859], ["O", 0.3793, 0.9623, 0.6418], ["Y", 0.3746, 0.8047, 0.5298], ["O", 0.9831, 0.3106, 0.7039], ["Hf", 0.8462, 0.2011, 0.6906], ["O", 0.2589, 0.6957, 0.6566], ["Y", 0.6447, 0.4904, 0.1104], ["O", 0.0665, 0.1942, 0.0907], ["O", 0.8389, 0.7612, 0.5014], ["O", 0.2095, 0.2398, 0.7836], ["O", 0.4961, 0.6427, 0.5964], ["Y", 0.3815, 0.2802, 0.8847], ["Hf", 0.8651, 0.6244, 0.3548], ["Y", 0.0339, 0.8356, 0.5036], ["Hf", 0.1685, 0.5168, 0.0465], ["O", 0.1239, 0.4612, 0.5274], ["Hf", 0.6811, 0.7013, 0.5741], ["O", 0.1655, 0.1505, 0.2983], ["O", 0.3263, 0.8832, 0.1045], ["O", 0.5091, 0.4432, 0.2466], ["O", 0.1105, 0.9277, 0.1774], ["Hf", 0.2345, 0.2347, 0.1442], ["O", 0.9535, 0.9801, 0.3965], ["Y", 0.536, 0.9517, 0.7653], ["N", 0.0451, 0.6669, 0.3607]]}, "run_times": ["r²SCAN and HSE06 on the channel in our DFT code, 2 runs (3 to 12 atoms): 22 to 28 s each on 16 vCPUs (AMD EPYC, Intel Xeon).", "melt, quench and vibrations of the glass with PET-MAD, 6 runs (97 atoms): 1,439 to 2,413 s each on 4 vCPUs (AMD EPYC).", "r²SCAN relaxation of the glass in our DFT code, 6 runs (97 atoms): 101 to 722 s each on 16 vCPUs (AMD EPYC, Intel Xeon).", "levels of the glass in our DFT code, once with HSE06 and twice with dielectric-dependent PBE0, 6 runs (97 atoms): 387 to 1,169 s each on 16 vCPUs (AMD EPYC, Intel Xeon).", "melt and quench of the film with PET-MAD, 16 runs (122 atoms): 1,320 to 3,031 s each on 4 vCPUs (AMD EPYC).", "relaxation of the sheet on the film with PET-MAD and D3, 16 runs (158 atoms): 363 to 605 s each on 4 vCPUs (AMD EPYC).", "r²SCAN+rVV10 relaxation of the stack in our DFT code, 15 runs (158 atoms): 81 to 156 s each on 16 vCPUs (AMD EPYC, Intel Xeon).", "r²SCAN+rVV10 relaxation of the stack in our DFT code, with no result as it stopped with an error, 2 runs: 309 to 461 s each on 16 vCPUs (AMD EPYC)."]}